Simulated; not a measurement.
{"formula": "SrCaZn", "space_group": "I4mm", "property": "orbital make-up of the electronic states", "method": {"name": "r²SCAN, with Löwdin's projections of the states", "program": "our DFT code", "known_error": "In our tests on 61 crystals, our DFT code and VASP agreed within 0.05 eV on a centre and 1 point on a share nine times in ten, but another choice of orbitals often changes a share by 10 to 60% of itself, and typically moves a centre by 0.1 eV, or by 0.3 for an early metal's d and 0.7 for a metal's p."}, "notes": ["Our DFT code projects the states on free atoms' orbitals, made orthogonal by Löwdin's method, and our own script averages over energy, so counts and shares are approximate.", "A shell's centre is the mean energy of the middle 80% of its filled states, over all its element's atoms, and its marks are the means around their 10% and 90% points. Its count includes its share of the bonds, so a formally empty shell has one too.", "In our tests against measurement (in arXiv:1505.05245 and arXiv:2007.11150), r²SCAN put the d states of Zn and Cd 1.6 to 3.2 eV too high.", "Energies are from the Fermi level, and states are counted down to −17 eV. A shell may have gaps between its marks, so its centre is a mean and needn't be a level. Weight in a distant band can pull a mark far out, and the centre too.", "Densities of states are of both spins, and are converged to about 5%, except beside narrow peaks and in dips. Those at the Fermi level are averaged over about 0.1 eV, so beside a steep edge they take in its tail.", "The rest of the states lies in shells that aren't named, such as most elements' outer s, or in no orbital, as between the atoms. Most metals' empty p shells aren't projected on, so their neighbours' counts and shares take in part of that weight.", "The empty d shells of Sr and Ca are projected on for the shares, and not for the counts.", "The d shells of Sr and Ca are wide enough to take in part of the neighbours' states, so their weight at the Fermi level can be too high."], "values": {"filled_shells": {"Zn 3d": {"electrons_per_atom": 10.0, "centre_eV": -7.18, "lower_mark_eV": -7.2, "upper_mark_eV": -7.1}}, "states_at_the_fermi_level_per_eV_per_atom": 0.62, "mean_states_per_eV_per_atom_in_ranges_from_the_fermi_level": {"−1.5 to 0 eV": 0.63, "−0.3 to 0 eV": 0.51, "0 to 0.3 eV": 0.86, "0 to 1.5 eV": 0.9}, "shares_at_the_fermi_level_percent": {"Sr 4d": 37, "Ca 3d": 32, "the rest": 30}, "states_at_the_fermi_level_per_eV_per_atom_of_its_element": {"Sr 4d": 0.69, "Ca 3d": 0.6, "Zn 3d": 0.005}}, "structure": {"cell": {"a": 3.836, "c": 13.757}, "sites": [["Sr", "2a", 0, 0, 0], ["Ca", "2a", 0, 0, 0.2629], ["Zn", "2a", 0, 0, 0.643]], "relaxed_in": "r²SCAN", "starting_structure": "a calculated one from the Open Quantum Materials Database"}, "ground_state": {"method": "r²SCAN", "program": "our DFT code", "energy_above_hull_meV_per_atom": null, "magnetic_order": "ferrimagnetic"}, "notes_on_the_results": {"notes": ["Within 1.5 eV of the Fermi level the density of states, per eV and atom and averaged over about 0.1 eV, is highest (1.35) at +1.30 eV. Within 1.5 eV of the Fermi level it is lowest (0.38) at −1.25 eV.", "The remaining notes are on the crystal's structure and ground state.", "The spin density's absolute value adds up to 0.42 μB per formula unit, and the moments within atomic spheres, without their signs, to 0.05. Before it's relaxed, this state lies 1.4 meV per atom below the one without spin, and 1.6 on a finer k-mesh. DFT often gives a metal weak moments that the real one lacks, so this one's may not be real.", "The energy above the hull has no value, since the competing phases weren't searched for spins that no one atom holds, which could lower them too."]}, "run_times": {"this_property": ["Our DFT code, r²SCAN single point with density of states, 2 runs (3 atoms, 10×10×10 k-mesh, 18×18×18 k-mesh for the density of states, spin-polarised): 3.2 to 5.4 min each on 4 vCPUs (Intel Xeon).", "Our DFT code, r²SCAN single point with density of states, 2 runs (3 atoms, 10×10×10 k-mesh, 18×18×18 k-mesh for the density of states, spin-polarised): 57 s to 4.4 min each on 16 vCPUs (Intel Xeon).", "Together these used 2.0 vCPU-hours.", "Of these, the runs added for the analysis of the shells (methods run: r²SCAN) used 92 vCPU-minutes.", "Of these, the runs added for the analysis of the Fermi level (methods run: r²SCAN) used 28 vCPU-minutes.", "A calculation may also rest on runs that weren't added for it."]}}